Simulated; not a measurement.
{"formula": "Ba2AlBi2", "space_group": "Ibam", "property": "relaxed structure and formation energy", "method": {"name": "r²SCAN+rVV10", "program": "our DFT code"}, "notes": ["A learned potential took the relaxation's first steps, and DFT finished it. No distortion of lower symmetry was looked for, except any that an order of spins or orbitals brings, so the crystal may be unstable against one.", "The values with spin–orbit coupling rest on a further run, with no atom moved. All the others leave it out. In our tests on six compounds, our DFT code and VASP differed by 0.01 eV per atom on average in the coupling's effect on the formation energy.", "The hull is built from a list of measured and predicted phases of these elements, in the same method. Most of those were relaxed by a learned potential and then loosely by DFT, which in a few left the potential's cell as it was.", "Without spin–orbit coupling, which lowers free atoms of Tl, Pb, Bi and Po, the cohesive energy is too high.", "The states at the Fermi level are averaged over about 0.1 eV.", "The formation energy is relative to bcc Ba, fcc Al and rhombohedral Bi.", "Our list of phases has no other structure of this formula, so none was compared."], "structure": {"cell": {"a": 7.337, "b": 14.469, "c": 7.186}, "sites": [["Ba", "8j", 0.1992, 0.3624, 0], ["Al", "4a", 0, 0, 0.25], ["Bi", "8j", 0.2108, 0.1159, 0]], "relaxed_in": "r²SCAN+rVV10", "before_relaxation": {"source": "a calculated one from the Alexandria database", "space_group": "Ibam", "cell": {"a": 7.438, "b": 14.658, "c": 7.284}, "sites": [["Ba", "8j", 0.2003, 0.3635, 0], ["Al", "4a", 0, 0, 0.25], ["Bi", "8j", 0.2102, 0.1165, 0]]}}, "values": {"formation_energy_eV_per_atom": -0.801, "energy_above_hull_meV_per_atom": 117, "cohesive_energy_eV_per_atom": 3.46, "band_gap_eV": 0.0, "states_at_fermi_level_per_eV_per_atom": 0.52, "unenhanced_sommerfeld_coefficient_mJ_per_K2_per_mol_of_atoms": 1.22, "density_g_per_cm3": 6.27, "volume_Å3_per_atom": 38.14, "magnetic_order": "none", "formation_energy_with_spin_orbit_eV_per_atom": -0.782, "band_gap_with_spin_orbit_eV": 0.0, "states_at_fermi_level_with_spin_orbit_per_eV_per_atom": 0.52, "dimensions_of_bonding": 3, "is_polar": false, "nearest_neighbours_Å": {"Al–Bi": 2.9, "Ba–Al": 3.47}, "neighbours": {"Ba": "2 Al at 3.47 Å and 6 Bi at 3.57 to 3.77 Å", "Al": "4 Bi at 2.90 Å and 4 Ba at 3.47 Å", "Bi": "2 Al at 2.90 Å (76° apart) and 6 Ba at 3.57 to 3.77 Å"}, "shortest_distances_of_other_pairs_Å": {"Al–Al": 3.59}, "lowest_mixture_of_other_formulas": [{"formula": "Ba3AlBi3", "space_group": "Cmce", "share_of_atoms": 0.933, "formation_energy_eV_per_atom": -0.984, "structure_is_by_analogy": true}, {"formula": "Al", "share_of_atoms": 0.067}], "energy_above_that_mixture_meV_per_atom": 117}, "notes_on_the_results": {"notes": ["No lower state came from starting with parallel or opposed spins."], "on_the_method": {"known_error": "On compounds with a large volume per atom in our tests, it missed measured formation enthalpies by 0.06 eV per atom and volumes by 1.7% on average. Its competing phases and elements may have used any of our builds. Put on one zero, their energies agreed within 0.13 meV per atom in nine of ten, but about one magnetic run in fifty ended in another state."}}, "run_times": {"relaxation_and_ground_state": ["The learned potential PET-MAD, first guess at the structure, which DFT may not use (10 atoms): 10 s on 4 vCPUs (Intel Xeon).", "Our DFT code, r²SCAN+rVV10 single point, 3 runs (10 atoms): from 7 s (96 k-points, light settings) to 17 s (32 k-points, spin-polarised) on 4 vCPUs (AMD EPYC), summing to 32 s.", "Our DFT code, r²SCAN+rVV10 single point, 7 runs (spin-polarised, light settings): from 8 s (10 atoms, 96 k-points) to 45 s (20 atoms, 64 k-points) on 16 vCPUs, summing to 1.8 min.", "Our DFT code, r²SCAN+rVV10 relaxation, 2 runs (10 atoms): 13 s (245 k-points, 4 steps) and 20 s (96 k-points, 6 steps) on 16 vCPUs.", "Our DFT code, r²SCAN+rVV10 single point with band energies (10 atoms, 128 k-points, bands at 115 k-points): 18 s on 16 vCPUs (AMD EPYC).", "Our DFT code, r²SCAN+rVV10 single point with density of states (10 atoms, 48 k-points, 384-point k-mesh for the density of states): 9 s on 16 vCPUs (AMD EPYC).", "Our DFT code, r²SCAN+rVV10+SOC single point with density of states (10 atoms, 48 k-points, 384-point k-mesh for the density of states): 26 s on 16 vCPUs (AMD EPYC).", "Together these used 55 vCPU-minutes."]}}